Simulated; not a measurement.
{"formula": "Cu8Zn2Al", "space_group": "Immm", "property": "Bader charges", "method": {"name": "r²SCAN, with Bader's analysis of the density", "program": "our DFT code", "known_error": "In our tests on over 100 crystals, our DFT code's and VASP's mean charges of an element differed by 0.01 e in the median, and by about 0.3 e at most, in perchlorates, where our DFT code's match a calculation with all the electrons."}, "notes": ["Sites are numbered by element in the order of the structure's list, and are given only where an element's atoms differ by 0.05 e or more.", "A Bader charge is not an oxidation state: in a salt it's usually smaller, and in an alloy it also counts how the atoms share the space.", "Our own script averages the atoms' charges, and gives any maximum of the density on a bond between two like atoms of a non-metal or metalloid to those atoms.", "Electrons between the atoms, as in an electride, count as an atom's unless the density has a maximum there."], "values": {"mean_charges_e": {"Cu": -0.28, "Zn": 0.25, "Al": 1.72}, "charges_of_unlike_sites_e": {"Cu1": -0.4, "Cu2": -0.34, "Cu3": -0.19}, "mean_basin_volumes_Å3": {"Cu": 13.2, "Zn": 13.7, "Al": 6.5}}, "structure": {"cell": {"a": 3.509, "b": 7.507, "c": 10.591}, "sites": [["Cu", "4g", 0, 0.2403, 0], ["Cu", "4i", 0, 0, 0.1739], ["Cu", "8l", 0, 0.2528, 0.3325], ["Zn", "4j", 0.5, 0, 0.3537], ["Al", "2b", 0, 0.5, 0.5]], "relaxed_in": "r²SCAN", "starting_structure": "a calculated one from the Alexandria database"}, "ground_state": {"method": "r²SCAN", "program": "our DFT code", "energy_above_hull_meV_per_atom": 82, "magnetic_order": "none"}, "run_times": {"this_property": ["Our DFT code, r²SCAN single point with Bader charges (11 atoms, 675 k-points): 83 s on 4 vCPUs (Intel Xeon)."]}}